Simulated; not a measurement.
{"formula": "Sb2Te3", "space_group": "R-3m", "property": "a dopant's or impurity's charge states, levels and formation energy", "of": {"defect": "interstitial Ti"}, "series": ["Guests between the atoms in Sb2Te3 (R-3m)", "Ti between the atoms in different crystals"], "results": {"r²SCAN+rVV10": {"method": {"name": "r²SCAN+rVV10 supercell at one k-point, searched from several starting structures in PBEsol, corrected for its size, and set against HSE06's band edges, with the energies of the states that are stable or nearly so from a larger supercell of 95 atoms at four k-points", "program": "VASP 6.6.1 for the supercells and the alignment of the band edges, and our DFT code for the host's permittivities, gap in HSE06 and competing phases, with our own scripts for the search, the relaxations and the size correction", "known_error": "As it's run here, against 10 measured levels of interstitials (all in Si or Ge), this method was 0.08 eV off on average, or 7% of the gap (18% at worst), where guessing mid-gap is 27% off. Any that it didn't find in the gap (2) count as at its edge. That passed our mark. For impurities of all sorts it missed our pass mark in Ge, since it lacked over a fifth of the levels and it often mistook the change from one guest to another: 29 levels were 24% of the gap off on average, and mostly too high. The tests of the method as it's run here weren't blind: the calculation, and our rules for which values count, were refined after results on those cases had been seen, though nothing was fitted to them. Formation energies were checked only for 8 interstitial 3d metals in Si, and were 0.43 eV (16%) from measured ones on average, and mostly too low.", "formation_energies": "They are VASP's, all lowered by 0.07 eV, which is our DFT code's difference from it on single points at a charge of +2, each with its own elements. That is because VASP's PAW files here are lighter."}, "values": {"host_band_gap_in_HSE06_eV": 0.43, "stable_charges": [3, 2, 1, 0], "further_charges_may_be_stable": true, "transition_levels": [{"charges": "+3/+2", "above_valence_band_eV": 0.1, "below_conduction_band_eV": 0.33}, {"charges": "+2/+1", "above_valence_band_eV": 0.42, "below_conduction_band_eV": 0.01}, {"charges": "+1/0", "above_valence_band_eV": null, "below_conduction_band_eV": null}], "formation_energy_with_fermi_level_at_valence_band_top_eV": {"+4": 1.62, "+3": 1.45, "+2": 1.55, "+1": 1.97, "0": null}, "formation_energy_with_fermi_level_in_mid_gap_eV": 1.98, "growth_for_these_energies": {"favours_the_defect": "most", "chemical_potentials_from_elements_at_0_K_eV": {"Ti": -2.06}, "in_equilibrium_with": ["elemental Sb", "solid TiTe₂ from the Materials Project"]}, "unpaired_electrons": {"+3": 1, "+2": null, "+1": null}}, "bader_charges": {"method": "Bader's partition of r²SCAN+rVV10's density in our DFT code, on VASP's structures and spins, in units of e. They are usually much smaller than formal charges.", "by_the_cell's_charge": {"+3": {"guest": 1.41, "nearest_neighbours": [{"element": "Sb", "count": 1, "mean_charge": 0.47, "in_the_perfect_crystal": 0.59}, {"element": "Te", "count": 5, "mean_charge": -0.47, "in_the_perfect_crystal": -0.34}]}, "+2": {"guest": 1.33, "nearest_neighbours": [{"element": "Sb", "count": 1, "mean_charge": 0.47, "in_the_perfect_crystal": 0.59}, {"element": "Te", "count": 6, "mean_charge": -0.48, "in_the_perfect_crystal": -0.34}]}, "+1": {"guest": 1.33, "nearest_neighbours": [{"element": "Sb", "count": 1, "mean_charge": 0.23, "in_the_perfect_crystal": 0.59}, {"element": "Te", "count": 6, "mean_charge": -0.47, "in_the_perfect_crystal": -0.34}]}}}, "second_code": {"method": "Our DFT code repeated the stable states in r²SCAN+rVV10 as single points on VASP's structures and spins, with its own PAW files and its own energies of the elements. It then searched each for a lower electronic state, with the spin free and the atoms held. The structures, the band edges, any change in a larger supercell and any hydrogen-like estimate are taken from the first calculation, so those aren't checked.", "levels_above_valence_band": {"(+3/+2)": {"VASP_eV": 0.1, "dft_eV": 0.1, "difference_as_percent_of_the_gap": -1.2}, "(+2/+1)": {"VASP_eV": 0.42, "dft_eV": 0.43, "difference_as_percent_of_the_gap": 2.5}}, "formation_energy_from_the_elements_in_mid_gap": {"VASP_eV": -0.02, "dft_eV": -0.08}, "search_by_charge": {"+3": "It found no state more than 0.05 eV lower.", "+2": "It found no state more than 0.05 eV lower.", "+1": "It found no state more than 0.05 eV lower."}}}, "HSE06": {"method": {"name": "HSE06 supercell at one k-point, with the atoms relaxed from where r²SCAN+rVV10 left them after a search in PBEsol, and corrected for its size, with r²SCAN+rVV10's changes of energy in a larger supercell of 95 atoms at four k-points", "program": "Our DFT code, after the semilocal runs in VASP 6.6.1, with our own scripts for the search, the relaxations and the size correction", "known_error": "As it's run here, against 9 measured levels of interstitials (all in Si or Ge), this method was 0.13 eV off on average, or 12% of the gap (28% at worst), where guessing mid-gap is 26% off. Any that it didn't find in the gap (2) count as at its edge. That missed our pass mark, since it lacked over a fifth of the levels. It gave no value for 1 more. For impurities of all sorts it missed our pass mark in Ge, since it lacked over a fifth of the levels and it often mistook the change from one guest to another: 30 levels were 24% of the gap off on average, and mostly too high. The tests of the method as it's run here weren't blind: the calculation, and our rules for which values count, were refined after results on those cases had been seen, though nothing was fitted to them."}, "values": {"host_band_gap_eV": 0.47, "stable_charges": null, "transition_levels": [{"charges": "+3/+2", "above_valence_band_eV": 0.18, "below_conduction_band_eV": 0.3}, {"charges": "+2/+1", "above_valence_band_eV": null, "below_conduction_band_eV": null}, {"charges": "+1/0", "above_valence_band_eV": null, "below_conduction_band_eV": null}], "capture_of_a_carrier": {"check_of_the_relaxation_energy": {"method": "r²SCAN+rVV10 in VASP, on its own structures, corrected for each cell's size", "in_the_first_supercell_at_one_k_point_eV": 0.13, "in_95_atoms_with_four_k_points_eV": 0.06, "note": "If the defect's level is nearly degenerate, those four can hide a real Jahn–Teller distortion, and that cell's value may itself be too low."}, "doubt": "In r²SCAN+rVV10 a larger supercell with four k-points makes the relaxation energy 54% lower. If the defect's level is nearly degenerate, those four can hide a real Jahn–Teller distortion, and that cell's value may itself be too low. Neither cell's value is known to be right. This capture's own is the first cell's, so it and the distance, Huang–Rhys factor, barrier and emission that go with it can't be trusted. The zero-phonon line doesn't depend on it.", "charge_before": 3, "captures": "electron", "zero_phonon_line_eV": 0.3, "relaxation_energy_eV": 0.05, "mean_phonon_energy_meV": null, "huang_rhys_factor": null, "classical_barrier_to_nonradiative_capture_eV": null, "emission_peak_if_radiative_eV": null, "emission_width_at_300_K_eV": null}}}, "DD-RSH-CAM": {"method": {"name": "DD-RSH-CAM supercell at one k-point, with the atoms relaxed from where r²SCAN+rVV10 left them after a search in PBEsol, and corrected for its size, with r²SCAN+rVV10's changes of energy in a larger supercell of 95 atoms at four k-points", "program": "Our DFT code, after the semilocal runs in VASP 6.6.1, with our own scripts for the search, the relaxations and the size correction", "known_error": "As it's run here, against 9 measured levels of interstitials (all in Si or Ge), this method was 0.23 eV off on average, or 20% of the gap (54% at worst), and mostly too high, where guessing mid-gap is 26% off. Any that it didn't find in the gap (2) count as at its edge. That missed our pass mark, since it lacked over a fifth of the levels. It gave no value for 1 more. For impurities of all sorts it missed our pass mark in Ge, since it lacked over a fifth of the levels and it often mistook the change from one guest to another: 30 levels were 23% of the gap off on average, and mostly too high. The tests of the method as it's run here weren't blind: the calculation, and our rules for which values count, were refined after results on those cases had been seen, though nothing was fitted to them."}, "values": {"host_band_gap_eV": 0.28, "stable_charges": null, "transition_levels": [{"charges": "+2/+1", "above_valence_band_eV": null, "below_conduction_band_eV": null}, {"charges": "+1/0", "above_valence_band_eV": null, "below_conduction_band_eV": null}]}}}, "formation_energy_from_the_elements_in_mid_gap": {"about": "The guest comes from its element at 0 K, and any atom that it replaces returns to its own, so no compound limits their chemical potentials. The Fermi level is in the middle of HSE06's gap, and each method has its own lowest charge there. The elements have r²SCAN's structures and magnetic orders in each method, but for weak moments and moves worth under 0.05 eV, and any change that r²SCAN found in a larger supercell is added in each. Unless it's noted otherwise, the r²SCAN and rev-vdW-DF2 values are VASP's, shifted by our DFT code's difference from it on single points in r²SCAN. The HSE06 value comes from the same code and supercells as its levels, with no dispersion forces. The rev-vdW-DF2 value comes from single points in VASP on r²SCAN's structures and spins, at each charge within 0.5 eV of the lowest in r²SCAN. HSE06's and rev-vdW-DF2's formation energies haven't been checked against measurements.", "r²SCAN+rVV10": {"program": "VASP, shifted towards our DFT code", "charge": 2, "energy_eV": -0.08}, "HSE06": {"no_value": "It isn't settled in this method."}, "rev-vdW-DF2": {"program": "VASP, shifted towards our DFT code", "charge": 2, "energy_eV": 0.28}, "agreement": {"on_the_sign": "too near zero to tell", "spread_eV": 0.36, "spread_as_percent_of_the_mean_size": 200}}, "explaining_quantities": {"about": "These are for the first supercell, and the charges that came out stable, except those whose energy is only an estimate. Each functional relaxes from the last one's structure, and stops once it's predicted to gain under 8 meV more (16 in r²SCAN, after its first step), so distances may be a few hundredths of an Å off its own minimum, or still the last one's. One k-point can split bonds that should be equal, by as much as 6% for a soft centre in a narrow gap, and so a splitting of that size doesn't show a real distortion. A guest's move off its site may be false too. Orbitals are Kohn–Sham ones at the supercell's one k-point, which misses the band edges, and count from that functional's own valence-band top with no correction for the cell's charge, so they aren't transition levels. The nearest atoms needn't all be bonded.", "host_band_edges_on_r²SCAN+rVV10's_structure_with_the_mean_potentials_aligned": {"r²SCAN+rVV10": {"valence_band_top_eV": 0.0, "conduction_band_bottom_eV": 0.26}, "HSE06": {"valence_band_top_eV": -0.16, "conduction_band_bottom_eV": 0.27}}, "host_static_permittivity_in_r²SCAN_principal_values": [32.1, 232.4, 232.4], "r²SCAN+rVV10": {"moments_and_shares": "within VASP's atomic spheres", "by_charge": {"+3": {"nearest_atoms_Å": {"Te": [2.67, 2.83, 2.85, 2.88, 2.9], "Sb": [2.98]}, "largest_move_of_a_host_atom_Å": 0.29, "the_cell's_moment_μB": 1, "moment_on_the_guest_μB": 0.83, "highest_filled_orbital": {"eV": -0.34, "percent_on_the_guest": 3}, "lowest_empty_orbital": {"eV": 0.05, "percent_on_the_guest": 48}}, "+2": {"is_settled": false, "nearest_atoms_Å": {"Te": [2.83, 2.84, 2.85, 2.95, 2.97, 3.02], "Sb": [3.0]}, "largest_move_of_a_host_atom_Å": 0.15, "the_cell's_moment_μB": 2, "moment_on_the_guest_μB": 1.28, "highest_filled_orbital": {"eV": -0.23, "percent_on_the_guest": 53}, "lowest_empty_orbital": {"eV": 0.27, "percent_on_the_guest": 46}}, "+1": {"is_settled": false, "nearest_atoms_Å": {"Te": [2.74, 2.84, 2.87, 2.89, 2.94, 3.3], "Sb": [2.78]}, "largest_move_of_a_host_atom_Å": 0.45, "the_cell's_moment_μB": 1, "moment_on_the_guest_μB": 0.77, "highest_filled_orbital": {"eV": -0.1, "percent_on_the_guest": 46}, "lowest_empty_orbital": {"eV": 0.32, "percent_on_the_guest": 36}}}}, "HSE06": {"moments_and_shares": "Hirshfeld's and Voronoi's, in our DFT code", "by_charge": {"+3": {"is_settled": false, "nearest_atoms_Å": {"Te": [2.8, 2.82, 2.82, 2.85, 2.88, 2.91], "Sb": [3.41, 3.41]}, "largest_move_of_a_host_atom_Å": 0.23, "the_cell's_moment_μB": 1, "moment_on_the_guest_μB": 0.96, "highest_filled_orbital": {"eV": -0.29, "percent_on_the_guest": 1}, "lowest_empty_orbital": {"eV": 0.52, "percent_on_the_guest": 24}}, "+2": {"is_settled": false, "nearest_atoms_Å": {"Te": [2.89, 2.91, 2.92, 2.92, 2.94, 2.96], "Sb": [3.25, 3.39]}, "largest_move_of_a_host_atom_Å": 0.15, "the_cell's_moment_μB": 2, "moment_on_the_guest_μB": 1.59, "highest_filled_orbital": {"eV": -0.28, "percent_on_the_guest": 3}, "lowest_empty_orbital": {"eV": 0.62, "percent_on_the_guest": 3}}}}, "DD-RSH-CAM": {"moments_and_shares": "Hirshfeld's and Voronoi's, in our DFT code", "by_charge": {"+2": {"is_settled": false, "nearest_atoms_Å": {"Te": [2.9, 2.93, 2.94, 2.94, 2.95, 2.97], "Sb": [3.28, 3.4]}, "largest_move_of_a_host_atom_Å": 0.19, "the_cell's_moment_μB": 2, "moment_on_the_guest_μB": 1.66, "highest_filled_orbital": {"eV": -0.31, "percent_on_the_guest": 2}, "lowest_empty_orbital": {"eV": 0.43, "percent_on_the_guest": 2}}}}}, "structure": {"host": {"relaxed_in": "r²SCAN+rVV10", "relaxed_by": "our DFT code", "cell": {"a": 4.286, "c": 30.922}, "sites": [["Sb", "6c", 0, 0, 0.3973], ["Te", "3a", 0, 0, 0], ["Te", "6c", 0, 0, 0.2145]], "starting_structure": "a measured one from the Crystallography Open Database"}, "defect_in_r²SCAN+rVV10": {"supercell_vectors_Å": [[10.716, -3.712, 0.0], [-4.286, 2.475, -10.307], [0.0, 14.849, 0.0]], "the_16_nearest_atoms_from_the_guest_by_charge_Å": {"+3": [["Te", -0.03, 2.47, -1.02], ["Te", -2.13, -1.54, -1.06], ["Te", 2.13, -1.56, -1.08], ["Te", -2.0, 0.89, 1.87], ["Te", 2.09, 0.85, 1.82], ["Sb", 0.04, -0.36, -2.96], ["Te", 0.01, -2.72, 1.89], ["Sb", 0.01, -0.32, 3.71], ["Te", 4.25, 2.26, -1.08], ["Te", -4.32, 2.23, -1.09], ["Sb", 2.2, 3.47, -2.89], ["Sb", -2.23, 3.49, -2.88], ["Te", 0.01, 4.75, 1.85], ["Sb", 4.33, -0.2, -2.73], ["Sb", -4.33, -0.23, -2.8], ["Te", -2.1, 0.93, -4.74]], "+2, not settled": [["Te", -2.22, -1.3, -1.17], ["Te", -0.04, 2.6, -1.15], ["Te", 2.22, -1.34, -1.19], ["Te", 2.11, 1.15, 1.7], ["Te", -2.07, 1.17, 1.78], ["Sb", 0.02, -0.05, -3.0], ["Te", 0.04, -2.46, 1.74], ["Sb", 0.01, -0.03, 3.56], ["Te", 4.26, 2.5, -1.21], ["Te", -4.32, 2.49, -1.2], ["Te", -0.01, -5.03, -1.25], ["Sb", -2.19, 3.69, -2.92], ["Sb", 2.18, 3.7, -2.96], ["Sb", -4.33, 0.02, -2.92], ["Sb", 4.34, 0.05, -2.92], ["Sb", 2.13, -3.83, -2.93]], "+1, not settled": [["Te", -0.09, 2.61, -0.85], ["Sb", 0.01, -0.4, -2.75], ["Te", -2.2, -1.51, -0.97], ["Te", 2.17, -1.59, -1.02], ["Te", 2.05, 0.92, 1.82], ["Te", -2.05, 0.92, 1.9], ["Te", 0.01, -2.73, 1.86], ["Sb", 0.04, -0.29, 3.7], ["Te", 4.23, 2.26, -1.05], ["Sb", 2.12, 3.46, -2.82], ["Sb", -2.18, 3.45, -2.79], ["Te", -4.33, 2.25, -1.06], ["Sb", 4.32, -0.2, -2.76], ["Sb", -4.34, -0.22, -2.76], ["Te", -0.02, 4.81, 1.9], ["Te", -2.11, 0.94, -4.69]]}}}, "notes": {"on all the methods": ["Charges from +4 to 0 were calculated, in a supercell of 50 atoms whose images lie 11.3 Å apart. There, at one mean-value k-point, away from Γ, VASP relaxed 92 defect structures with PBEsol, and then, with r²SCAN+rVV10, the best at each charge that the defect held. A relaxation stops, often at its first step in the second functional, once it is predicted to gain under 4 meV more in the first or 8 meV in the second (16 after its first step), and that gain is counted. One that runs out of steps may have up to 50 meV left. The size correction (after Kumagai and Oba) uses a static permittivity of 32 to over 200 by axis. Across a direct gap of only 0.29 eV that permittivity may be too large, and so the correction too small. It may also be unconverged. Of the structures in PBEsol, 60 began from random places, at charges of +4, +3, +2, +1 and 0, and one of these came to no usable end. Where PBEsol left other forms near the best there, the lowest few were relaxed in r²SCAN+rVV10 too. Last, nine in PBEsol began from the best structure of a nearby charge. That stage found no clearly lower state that is counted. Since the first supercell's size can decide between close structures, seven more of them, at charges of +3, +1 and 0, were relaxed in r²SCAN+rVV10 in a larger one too. No clearly lower state came of that.", "Only its likeliest places and some random ones were calculated, so a lower one may have been missed.", "A guest that takes a host atom's site, and leaves that atom between the others, can count as this defect too, but the search often misses such forms. The values aren't compared with those of the two as separate defects, which may cost less.", "Only the nearest neighbours are listed, so longer bonds may be left out.", "Every value leaves out spin–orbit coupling, which in r²SCAN+rVV10 narrows the host's gap by 0.16 eV (59%).", "The host was relaxed with its symmetry kept. On a coarser k-mesh that both codes took, VASP's gap with the supercell's PAW files differs from our DFT code's in HSE06 by −0.080 eV (−18.4%), and in DD-RSH-CAM by −0.078 eV (−27.9%). The conduction-band bottom is set by our DFT code's gap, so depths below it from VASP's cells would change by as much against VASP's own.", "DD-RSH-CAM's share of exact exchange comes from the electronic permittivity in r²SCAN, and wasn't made self-consistent. Fitted to the screening in the random-phase approximation on r²SCAN's bands, its inverse range is 1.18 Å⁻¹.", "Spin–orbit coupling closes the host's gap in r²SCAN, or nearly does, and may invert its bands, so that gap's change may understate how far the edges move.", "The search can still miss a lower structure. In 91 settled defects of a random sample, twelve further random starting structures at each charge that they held lowered the least energy at some Fermi level by over 0.1 eV in 11, in r²SCAN's first supercell. The median of those falls was 0.4 eV (17% of the gap), and the largest 1.9 eV. Counting unstable charges too, 27 of 424 states fell by over 0.1 eV. This record's values include no such further random structures.", "To scale any error here, 0.1 eV is 23% of this crystal's gap in HSE06. The tests and other runs of ours that the methods' notes cite mostly used earlier builds of the programs."], "on r²SCAN+rVV10": ["Aligned by the mean electrostatic potential, HSE06's valence-band top lies 0.16 eV below r²SCAN+rVV10's, and its conduction-band bottom 0.02 eV above r²SCAN+rVV10's, whose gap is 0.26 eV with the supercell's settings. Unless it is said below, a deep level stays put while those edges move, so its depth changes by that edge's shift.", "With r²SCAN+rVV10, VASP also relaxed the states that are stable or nearly so in a larger supercell, of 95 atoms whose images lie 14.9 Å apart, and corrected them likewise. That changed their energies by +0.16 eV at +4, −0.10 eV at +3, 0.00 eV at +2, +0.12 eV at +1 and +0.25 eV at 0. In that cell they and the perfect crystal were last relaxed with four k-points in place of one, which by itself changed their energies by up to 0.10 eV. The results include those changes, while the structures are the first cell's. Any other charge takes the change of the nearest one that was repeated. Counting from the valence-band top, the first cell alone gave (+4/+2) at 0.04 eV; (+2/+1) at 0.29 eV; (+1/0) not settled. A still larger cell might move (+2/+1) by up to as much again, either way.", "The level (+1/0) isn't given: a further electron may well be held like the one before it, but this method can't show how deeply. It isn't known whether the defect can turn negative.", "At a charge of +3, with one unpaired electron and 75% of the atoms' spin on one Ti, it has 5 Te at 2.67 to 2.90 Å and 1 Sb at 2.98 Å. At a charge of +2, with two unpaired electrons and 81% of the atoms' spin on one Ti, it has 6 Te at 2.83 to 3.02 Å and 1 Sb at 3.00 Å. At a charge of +1, with one unpaired electron and 70% of the atoms' spin on one Ti, it has 6 Te at 2.74 to 3.30 Å and 1 Sb at 2.78 Å.", "At a charge of +4 it or the atoms near it can rearrange, but the best such structure that was found misses being stable by 0.18 eV where it comes nearest: it has 4 Te at 2.68 to 2.75 Å and 4 Sb at 2.95 to 3.16 Å.", "From its element at 0 K, whatever else that would form, it costs 2.07 eV less.", "Where Ti has a partly filled d or f shell, its levels are less sure, since r²SCAN misplaces such a shell. The spin isn't settled, since in the first supercell, with no unpaired electrons the charge of +2 lies only about 0.12 eV higher than with two; and with three unpaired electrons the charge of +1 lies only about 0.01 eV higher than with one. That near the valence-band top, and at so high a charge, (+3/+2) may not lie in the gap at all, given the error of the correction for the cell's size. No sure result came of the search for a distortion that traps an electron at a charge of +4, so a lower state at a charge of +3 may have been missed.", "These further numbers aren't settled. By r²SCAN+rVV10's own states, at +4, +3, +2, +1 and 0, (+1/0) lies 0.15 eV inside the conduction band.", "These numbers aren't settled, and are only for information. With the Fermi level at the valence-band top, the formation energy came out at 2.40 eV or less at a charge of 0. A bound isn't a run's energy, but that of the next charge with a weakly bound carrier added.", "The level (+3/+2) lies inside r²SCAN's own valence band, and would leave the gap if it moved with that edge to HSE06's.", "The chemical potentials rest on energies at 0 K in r²SCAN+rVV10, by our DFT code, of the elements, the host and any competing phases, each relaxed within its symmetry and searched for lower magnetic states in small cells. Those phases were picked from lists of known and predicted crystals by earlier calculations and learned potentials' estimates, so one may have been missed. Unmeasured cells that seem to be only the host with a little of the guest weren't counted."], "on HSE06": ["Our DFT code then relaxed the perfect cell and eight of the defect's structures in HSE06, on the same lattice but without dispersion forces. The perfect cell's atoms moved by up to 0.04 Å, which gained 0.04 eV, and the defect's structures were given the same moves beforehand. The valence-band top and the gap of 0.47 eV are HSE06's by our DFT code for the crystal's own cell, whose atoms were relaxed likewise, but on a k-mesh and with its symmetry kept. That widened the gap by 0.04 eV.", "At each structure's end our DFT code searched for a lower electronic state, with the net spin free. The atoms were held in that search, so it can miss a state that is lower only once they have moved. For the states that count it found none more than 0.03 eV lower.", "With r²SCAN+rVV10, VASP also relaxed the states that are stable or nearly so in a larger supercell, of 95 atoms whose images lie 14.9 Å apart, and corrected them likewise. That changed their energies by +0.16 eV at +4, −0.10 eV at +3, 0.00 eV at +2, +0.12 eV at +1 and +0.25 eV at 0. In that cell they and the perfect crystal were last relaxed with four k-points in place of one, which by itself changed their energies by up to 0.10 eV. HSE06 wasn't run in that cell, and its energies at those charges are given the same changes. A still larger cell might move a level by up to as much again, either way. Any other charge takes the change of the nearest one that was repeated.", "As the Fermi level rises through the gap, the defect's charge seems to go from +3 to +2, then +1, then 0. (+3/+2) lies 0.18 eV above the valence-band top and 0.30 eV below the conduction-band bottom. (+2/+1) isn't settled: at a charge of +1, a further electron may well be held like the one before it, but this method can't show by how much. (+1/0) isn't settled: at a charge of +1, a further electron may well be held like the one before it, but this method can't show by how much. It isn't known whether the defect can turn negative.", "Counting from the valence-band top, the study from r²SCAN+rVV10's energies, in HSE06's gap of 0.43 eV on r²SCAN's structure, has (+3/+2) at 0.11 eV; (+2/+1) at 0.42 eV; (+1/0) not settled.", "At a charge of +3, with one unpaired electron and 87% of the atoms' spin on one Ti, it has 6 Te at 2.80 to 2.91 Å and 2 Sb at 3.41 Å. At a charge of +2, with two unpaired electrons and 79% of the atoms' spin on one Ti, it has 6 Te at 2.89 to 2.96 Å and 2 Sb at 3.25 to 3.39 Å.", "At a charge of +4 it can rearrange, but the best such structure that was found misses being stable by 0.46 eV where it comes nearest: it has 4 Te at 2.67 to 2.73 Å and 4 Sb at 2.97 to 3.16 Å.", "The defect's own relaxation in HSE06 gained 0.02 eV at +4, 0.15 eV at +3, 0.05 eV at +2, 0.06 eV at +1 and 0.23 eV at 0.", "At a charge of +3 the defect can capture an electron from the conduction-band bottom, which frees 0.30 eV. The atoms then move, by 5.7 amu^½ Å in mass-weighted distance, and give 0.05 eV to phonons. They relax too little within the cell for the phonons' energy to be told from noise. Any error in HSE06's gap passes into these energies. This isn't the light of a transition within Ti's own d or f shells, which wasn't calculated. This hybrid's light, as it's calculated here, wasn't checked against measurement. In r²SCAN+rVV10 a larger supercell with four k-points makes the relaxation energy 54% lower. If the defect's level is nearly degenerate, those four can hide a real Jahn–Teller distortion, and that cell's value may itself be too low. Neither cell's value is known to be right. This capture's own is the first cell's, so it and the distance, Huang–Rhys factor, barrier and emission that go with it can't be trusted. The zero-phonon line doesn't depend on it.", "Where Ti has a partly filled d or f shell, its levels are less sure, since its starting structures and spins come from semilocal functionals, and a hybrid too can misplace such a shell. That near the valence-band top, and at so high a charge, (+3/+2) may not lie in the gap at all, given the error of the correction for the cell's size. No sure result came of the search for a distortion that traps an electron at a charge of +4, so a lower state at a charge of +3 may have been missed.", "These further numbers aren't settled. By HSE06's own states, at +4, +3, +2, +1 and 0, (+2/+1) lies 0.08 eV inside the conduction band, and (+1/0) lies 0.10 eV inside the conduction band."], "on DD-RSH-CAM": ["Our DFT code then relaxed the perfect cell and eight of the defect's structures in DD-RSH-CAM, on the same lattice but without dispersion forces. The perfect cell's atoms moved by up to 0.01 Å, which gained 0.00 eV, and the defect's structures were given the same moves beforehand. The valence-band top and the gap of 0.28 eV are DD-RSH-CAM's by our DFT code for the crystal's own cell, whose atoms were relaxed likewise, but on a k-mesh and with its symmetry kept. That hardly changed the gap. DD-RSH-CAM's share of exact exchange falls from 100% at short range to 3% at long range, which is the inverse of the crystal's electronic permittivity, and is half way between at 0.4 Å.", "At each structure's end our DFT code searched for a lower electronic state, with the net spin free. The atoms were held in that search, so it can miss a state that is lower only once they have moved. For the states that count it found none more than 0.03 eV lower.", "With r²SCAN+rVV10, VASP also relaxed the states that are stable or nearly so in a larger supercell, of 95 atoms whose images lie 14.9 Å apart, and corrected them likewise. That changed their energies by +0.16 eV at +4, −0.10 eV at +3, 0.00 eV at +2, +0.12 eV at +1 and +0.25 eV at 0. In that cell they and the perfect crystal were last relaxed with four k-points in place of one, which by itself changed their energies by up to 0.10 eV. DD-RSH-CAM wasn't run in that cell, and its energies at those charges are given the same changes. A still larger cell might move a level by up to as much again, either way. Any other charge takes the change of the nearest one that was repeated.", "As the Fermi level rises through the gap, the defect's charge seems to go from +2 to +1, then 0. (+2/+1) isn't settled: at a charge of +1, a further electron may well be held like the one before it, but this method can't show by how much. (+1/0) isn't settled: at a charge of +1, a further electron may well be held like the one before it, but this method can't show by how much. It isn't known whether the defect can turn negative.", "Counting from the valence-band top, the study from r²SCAN+rVV10's energies, in HSE06's gap of 0.4 eV, has (+3/+2) at 0.11 eV; (+2/+1) at 0.42 eV; (+1/0) not settled. That puts (+3/+2) 0.33 eV and (+2/+1) 0.01 eV below HSE06's conduction-band bottom.", "At a charge of +2, with two unpaired electrons and 82% of the atoms' spin on one Ti, it has 6 Te at 2.90 to 2.97 Å and 2 Sb at 3.28 to 3.40 Å.", "At a charge of +4 it can rearrange, but the best such structure that was found misses being stable by 0.76 eV where it comes nearest: it has 4 Te at 2.68 to 2.73 Å and 4 Sb at 2.96 to 3.17 Å.", "The defect's own relaxation in DD-RSH-CAM gained 0.01 eV at +4, 0.15 eV at +3, 0.08 eV at +2, 0.07 eV at +1 and 0.19 eV at 0.", "Where Ti has a partly filled d or f shell, its levels are less sure, since its starting structures and spins come from semilocal functionals, and a hybrid too can misplace such a shell. No sure result came of the search for a distortion that traps an electron at a charge of +4, so a lower state at a charge of +3 may have been missed.", "These further numbers aren't settled. By DD-RSH-CAM's own states, at +4, +3, +2, +1 and 0, (+1/0) lies 0.16 eV inside the conduction band, and (+2/+1) lies 0.23 eV inside the conduction band. The energy of so spread an electron depends on the cell. At its one k-point, the perfect crystal's lowest empty level lies 0.15 eV above the conduction-band bottom, and the electron gains up to 0.05 eV by exchange with itself."]}, "run_times": ["HSE06 single point, with a search for lower states, in our DFT code, 2 runs (50 to 51 atoms): 270 to 1,090 s each on 8 vCPUs (AMD EPYC, Intel Xeon).", "HSE06 relaxation, with a search for lower states, in our DFT code, 10 runs (50 to 51 atoms): 364 to 5,349 s each on 8 vCPUs (AMD EPYC, Intel Xeon).", "HSE06 band edges of the host in our DFT code, 2 runs (5 atoms): 11 to 16 s each on 16 vCPUs (Intel Xeon).", "HSE06 relaxation of the host's own cell in our DFT code (5 atoms): 22 s on 8 vCPUs (Intel Xeon).", "DD-RSH-CAM single point, with a search for lower states, in our DFT code (50 atoms): 375 s on 8 vCPUs (Intel Xeon).", "DD-RSH-CAM relaxation, with a search for lower states, in our DFT code, 9 runs (50 to 51 atoms): 236 to 6,613 s each on 8 vCPUs (AMD EPYC, Intel Xeon).", "DD-RSH-CAM band edges of the host in our DFT code, 2 runs (5 atoms): 14 to 20 s each on 16 vCPUs (Intel Xeon).", "DD-RSH-CAM relaxation of the host's own cell in our DFT code (5 atoms): 43 s on 8 vCPUs (Intel Xeon).", "HSE06 single point of a reference in our DFT code (2 atoms): 21 s on 8 vCPUs (AMD EPYC).", "r²SCAN+rVV10 single point, with a search for lower states, in our DFT code, 4 runs (50 to 51 atoms): 55 to 139 s each on 8 vCPUs (AMD EPYC, Intel Xeon).", "r²SCAN+rVV10 single point of a reference in our DFT code (2 atoms): 5 s on 8 vCPUs (AMD EPYC)."]}